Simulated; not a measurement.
{"formula": "TlUV2O8", "space_group": "P-3m1", "property": "refractive index and optical absorption", "method": {"name": "r²SCAN+U by independent particles, moved to HSE06's gap, without excitons, local fields, phonons or spin–orbit coupling", "program": "dft", "known_error": "We have no test on magnets, and in our tests on 54 other crystals with direct gaps over 1.2 eV, it missed the refractive index measured below the gap by 3% on average."}, "notes": ["In a magnet one shift for all transitions is crude, and those within an ion's own shell, which colour many such crystals, are missing. With Tl and uranium, spin–orbit coupling could lower the edge by anything from almost nothing to about 1.2 eV, and no value from this spectrum is corrected for that. If p, d or f levels of Tl and uranium form a band edge, spin–orbit coupling mixes them, which can brighten a weak or forbidden transition, though not one that parity forbids, and can shrink the spread between polarisations. r²SCAN+U misplaces the f levels of uranium, so the transitions from or to them are unreliable.", "Spin–orbit coupling, which is left out, splits a partly filled f shell, and may change the gap and this spectrum markedly.", "The onsets share the error of HSE06's gap. We have no test on such magnets, and in our tests on four magnetic dioxides of actinides HSE06 missed the measured gap by 0.3 eV on average.", "The remaining notes are on the crystal's structure and ground state.", "The ground state's moments on uranium are the spins alone, without the orbital moments that spin–orbit coupling brings. The real moments on uranium, and their order, may be quite different, or they may vanish.", "In our tests on UO₂, CeO₂ and CeF₃, the gap in r²SCAN+U was about 1 to 3 eV too narrow (against the measured gaps in Chen and Kaltsoyannis, J. Phys. Chem. C 126, 11426, 2022; Lukens et al., Chemical Science, 2023; and Itoh et al., Journal of Luminescence, 2009).", "With spin–orbit coupling a gap in r²SCAN+U is usually too narrow, so it needn't be nearer the real one than the gap without.", "r²SCAN+U can choose the wrong magnetic order, or give one to a crystal that really has none."], "caution": "The crystal's structure or ground state is in some doubt; see the notes after the results.", "values": {"refractive_index_at_long_wavelengths": 1.96, "electronic_permittivity": 3.85, "refractive_index_at_589_nm": 2.02, "refractive_index_at_589_nm_by_polarisation": {"across c": 2.0, "along c": 2.07}, "birefringence_at_long_wavelengths": 0.079, "birefringence_at_589_nm": 0.076, "abbe_number": 22, "onset_of_direct_absorption_at_1_per_μm_eV": 4.47, "onset_above_band_gap_eV": 1.11, "onset_of_direct_absorption_at_10_per_μm_eV": 4.63, "direct_absorption_at_589_nm_per_μm": 0, "efficiency_of_an_ideal_solar_cell_0.5_μm_thick_by_direct_absorption_percent": 0.0}, "structure": {"cell": {"a": 5.814, "c": 7.614}, "sites": [["Tl", "1a", 0, 0, 0], ["U", "1b", 0, 0, 0.5], ["V", "2d", "1/3", "2/3", 0.2546], ["O", "2d", "1/3", "2/3", 0.0432], ["O", "6i", 0.1693, 0.8307, 0.3306]], "relaxed_in": "r²SCAN+U (U = 1 eV on uranium and 1 eV on V)", "starting_structure": "a calculated one from the Alexandria database"}, "ground_state": {"method": "r²SCAN+U", "program": "dft", "energy_above_hull_meV_per_atom": 0, "magnetic_order": "ferromagnetic", "kind_of_order_is_decided_in_this_method": false}, "notes_on_the_results": {"notes": ["Every transition is moved up by 1.29 eV, which makes the least direct gap 3.37 eV, as in HSE06. That is also its band gap, to within 0.02 eV.", "The transition across r²SCAN+U's least direct gap, at A, is forbidden or nearly so: its Kane energy 2|p|²/m is under 0.01 eV. The first transition at that point whose mean Kane energy is 1 eV or more lies 1.12 eV higher.", "Direct absorption that is under 1 per μm, but can still matter in a thick piece, begins at the least direct gap of 3.37 eV.", "Some polarisation reaches 1 per μm at 4.46 eV, and at 4.78 eV all of them do, a spread of 0.32 eV. By axis, it is first reached at 4.46 eV across c and 4.78 eV along c.", "Up to 10 eV, the mean ε₂, smoothed by 0.1 eV, has peaks of 4.3 at 5.4 eV, 4.3 at 6.1 eV and 6.8 at 8.9 eV.", "The remaining notes are on the crystal's structure and ground state.", "The magnetic order is undecided, since the lowest states are too close to rank with confidence."]}, "run_times": {"this_property": ["HSE06 single point with band energies, 2 runs (12 atoms, 36 k-points, bands at 3 k-points, spin-polarised): 48 to 66 s each on 16 vCPUs.", "PBEsol+U single point, 2 runs (12 atoms, 18 k-points, spin-polarised): 8 to 17 s each on 4 vCPUs (Intel Xeon).", "PBEsol+U search for the lowest filling of the orbitals (12 atoms, 18 k-points, spin-polarised, light settings): 66 s on 4 vCPUs (Intel Xeon).", "r²SCAN+U single point with independent-particle optics, 2 runs (12 atoms, 288 k-points, spin-polarised): 33 s (1 k-point for the optics, 42 empty bands) and 4.0 min (67 empty bands, k·p interpolation between the k-points) on 16 vCPUs (Intel Xeon).", "Together these used 1.8 vCPU-hours."]}}